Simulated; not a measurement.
{"formula": "Sb2Te", "space_group": "P-3m1", "property": "orbital make-up of the electronic states", "method": {"name": "r²SCAN+rVV10, with Löwdin's projections of the states", "program": "our DFT code", "known_error": "In our tests on 61 crystals, our DFT code and VASP agreed within 0.05 eV on a centre and 1 point on a share nine times in ten, but another choice of orbitals often changes a share by 10 to 60% of itself, and typically moves a centre by 0.1 eV, or by 0.3 for an early metal's d and 0.7 for a metal's p."}, "notes": ["Our DFT code projects the states on free atoms' orbitals, made orthogonal by Löwdin's method, and our own script averages over energy, so counts and shares are approximate.", "A shell's centre is the mean energy of the middle 80% of its filled states, over all its element's atoms, and its marks are the means around their 10% and 90% points. Its count includes its share of the bonds, so a formally empty shell has one too.", "Energies are from the Fermi level, and states are counted down to −17 eV. A shell may have gaps between its marks, so its centre is a mean and needn't be a level. Weight in a distant band can pull a mark far out, and the centre too.", "Densities of states are of both spins, and are converged to about 5%, except beside narrow peaks and in dips. Those at the Fermi level are averaged over about 0.1 eV, so beside a steep edge they take in its tail.", "The rest of the states lies in shells that aren't named, such as most elements' outer s, or in no orbital, as between the atoms.", "These states are calculated without spin–orbit coupling, which would split Sb 5p and Te 5p."], "caution": "The crystal's structure or ground state is in some doubt; see the notes after the results.", "values": {"filled_shells": {"Sb 5s": {"electrons_per_atom": 1.8, "centre_eV": -9.47, "lower_mark_eV": -12.3, "upper_mark_eV": -3.7}, "Sb 5p": {"electrons_per_atom": 3.0, "centre_eV": -3.69, "lower_mark_eV": null, "upper_mark_eV": -1.4}, "Te 5s": {"electrons_per_atom": 1.9, "centre_eV": -11.84, "lower_mark_eV": -13.3, "upper_mark_eV": -7.4}, "Te 5p": {"electrons_per_atom": 4.2, "centre_eV": -3.4, "lower_mark_eV": -6.8, "upper_mark_eV": -1.3}}, "states_at_the_fermi_level_per_eV_per_atom": 0.05, "mean_states_per_eV_per_atom_in_ranges_from_the_fermi_level": {"−1.5 to 0 eV": 0.33, "−0.3 to 0 eV": 0.052, "0 to 0.3 eV": 0.16, "0 to 1.5 eV": 0.58}, "shares_at_the_fermi_level_percent": {"Sb 5p": 67, "Te 5p": 23, "Sb 5s": 4, "Te 5s": 3, "the rest": 4}, "states_at_the_fermi_level_per_eV_per_atom_of_its_element": {"Sb 5s": 0.003, "Sb 5p": 0.05, "Te 5s": 0.004, "Te 5p": 0.034}}, "structure": {"cell": {"a": 4.31, "c": 17.788}, "sites": [["Sb", "2c", 0, 0, 0.3489], ["Sb", "2d", "1/3", "2/3", 0.11], ["Sb", "2d", "1/3", "2/3", 0.4344], ["Te", "1a", 0, 0, 0], ["Te", "2d", "1/3", "2/3", 0.7948]], "relaxed_in": "r²SCAN+rVV10", "starting_structure": "a calculated one from the Materials Project"}, "ground_state": {"method": "r²SCAN+rVV10", "program": "our DFT code", "energy_above_hull_meV_per_atom": 5, "magnetic_order": "none"}, "notes_on_the_results": {"notes": ["Part of Sb 5p lies far down, among the s bands, which pull its lower mark down to −8.6 eV, so that isn't given as a value.", "Within 1.5 eV of the Fermi level the density of states, per eV and atom and averaged over about 0.1 eV, is highest (0.96) at +0.65 eV. Within 1.5 eV of the Fermi level it is lowest (0.025) at −0.05 eV.", "The remaining notes are on the crystal's structure and ground state.", "The ground state's bands, in r²SCAN+rVV10, touch or overlap only slightly, and that functional can close a real gap."]}, "run_times": {"this_property": ["Our DFT code, r²SCAN+rVV10 single point with density of states (9 atoms, 192 k-points, 1,296-point k-mesh for the density of states): 48 s on 16 vCPUs (Intel Xeon)."]}}